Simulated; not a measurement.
{"formula": "Cu2ZnSiSe2S2", "space_group": "C2", "property": "electric field gradients and quadrupole couplings", "method": {"name": "r²SCAN", "program": "dft", "known_error": "In our tests on 74 crystals, 83 quadrupole couplings of various elements lay typically 10% from the measured ones, and within 25% four times in five, though small ones can be far off."}, "notes": ["The gradients are for atoms at rest. Vzz is the tensor's principal value of largest size. A coupling is the size of eQVzz/h, for the isotope's tabulated quadrupole moment Q (Stone, IAEA, INDC(NDS)-0833, 2021).", "The remaining notes are on the crystal's structure and ground state.", "r²SCAN puts Cu's and Ag's filled d levels too high, so such a compound's gap is typically 0.6 to 1.1 eV too narrow, and can close."], "structure": {"cell": {"a": 12.006, "b": 5.363, "c": 5.373, "beta": 116.04}, "sites": [["Cu", "4c", 0.2502, 0, 0.2811], ["Zn", "2a", 0, 0.4911, 0], ["Si", "2b", 0, 0.0148, 0.5], ["Se", "4c", 0.1277, 0.7682, 0.8631], ["S", "4c", 0.1204, 0.2381, 0.3859]], "relaxed_in": "r²SCAN", "starting_structure": "a calculated one from the Open Quantum Materials Database"}, "values": {"sites": {"Cu": {"Vzz_1e21_V_per_m2": -2.16, "asymmetry": 0.23, "Vzz_axis": "at 35° to its shortest bond (to S)", "isotope": "63Cu", "quadrupole_coupling_size_MHz": 11.5, "highest_NQR_line_MHz": 5.79}, "Zn": {"Vzz_1e21_V_per_m2": 2.92, "asymmetry": 0.03, "isotope": "67Zn", "quadrupole_coupling_size_MHz": 8.63, "highest_NQR_line_MHz": 2.59}, "Si": {"Vzz_1e21_V_per_m2": 0.21, "asymmetry": 0.47}, "Se": {"Vzz_1e21_V_per_m2": 23.9, "asymmetry": 0.41}, "S": {"Vzz_1e21_V_per_m2": 9.9, "asymmetry": 0.55, "isotope": "33S", "quadrupole_coupling_size_MHz": 16.6, "highest_NQR_line_MHz": 8.71}}}, "ground_state": {"method": "r²SCAN", "program": "dft", "energy_above_hull_meV_per_atom": 10, "magnetic_order": "none"}, "notes_on_the_results": {"notes": ["By Löwdin's projections, Cu's d orbitals hold 9.83 electrons, and dxy + dx²−y² − (dxz + dyz)/2 − dz² is 0.00, with z along the axis of Vzz. These counts move charge from anions to cations, so they compare only between sites with like neighbours, and to about 0.03 electron. A positive imbalance makes Vzz more positive, but uneven p orbitals, which aren't counted, often outweigh it."]}, "run_times": {"this_property": ["r²SCAN single point with electric field gradients (8 atoms, 240 k-points): 23 s on 4 vCPUs (AMD EPYC).", "r²SCAN single point (8 atoms, 240 k-points): 19 s on 4 vCPUs (AMD EPYC).", "Together these used 2.8 vCPU-minutes."]}}